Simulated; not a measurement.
{"series": "B between the atoms in Si, at each charge, as a scatterer of heat", "what_changes": "the charge", "about": "These values are gathered from the members' own records, and the series may have further members that aren't given here. A pair of members is compared in the methods that have both. The methods disagree on it if two put it in opposite orders, each by more than any stated margin, and it's otherwise too close to tell if one is within that margin. Signs are counted likewise. A percentage is null where the mean size is within the margin. Agreement between methods doesn't show that they're right.", "quantities": [{"quantity": "the thermal resistivity that 1e20 defects per cm³ add at 300 K, in m K/kW", "methods_and_checks": ["Each value is from VASP's force constants in that method, our T-matrix for one defect, and phono3py's Boltzmann equation, with our own sum over the three lowest branches. HSE06 and PBEsol take part of their force constants from r²SCAN, so the three aren't independent. Scattering by free carriers is left out, and for dopants that give them the measured added resistivity is typically four times r²SCAN's. For other impurities r²SCAN's is typically off by a factor of 1.6, either way. Both missed our pass mark of 1.5. Defects nearly always lower the conductivity, so the tally of signs says little here."], "members": [{"member": "a charge of +1", "r²SCAN": 2.93, "HSE06": 2.71, "PBEsol": 3.15}, {"member": "a charge of −1", "note": "It's rough in every method, for a reason that its own record gives.", "r²SCAN": 8.34, "HSE06": 7.62, "PBEsol": 10.7}], "agreement": {"all methods": {"on_each_member's_sign": {"agree": 2, "disagree": 0}, "on_each_pair's_order": {"agree": 1, "disagree": 0}}, "HSE06 against r²SCAN": {"on_each_member's_sign": {"agree": 2, "disagree": 0}, "on_each_pair's_order": {"agree": 1, "disagree": 0}, "mean_difference": -0.47, "mean_absolute_difference_as_percent_of_the_mean_size": 8.3, "mean_absolute_difference_in_changes_between_members_as_percent_of_their_mean_size": 9.2}, "PBEsol against r²SCAN": {"on_each_member's_sign": {"agree": 2, "disagree": 0}, "on_each_pair's_order": {"agree": 1, "disagree": 0}, "mean_difference": 1.29, "mean_absolute_difference_as_percent_of_the_mean_size": 22.9, "mean_absolute_difference_in_changes_between_members_as_percent_of_their_mean_size": 39.6}}}, {"quantity": "the fall in the conductivity, as a mean over directions, at 300 K with 1e20 defects per cm³, in per cent", "methods_and_checks": ["Each value is from VASP's force constants in that method, our T-matrix for one defect, and phono3py's Boltzmann equation, with our own sum over the three lowest branches. HSE06 and PBEsol take part of their force constants from r²SCAN, so the three aren't independent. Scattering by free carriers is left out, and for dopants that give them the measured added resistivity is typically four times r²SCAN's. For other impurities r²SCAN's is typically off by a factor of 1.6, either way. Both missed our pass mark of 1.5. Defects nearly always lower the conductivity, so the tally of signs says little here."], "members": [{"member": "a charge of +1", "r²SCAN": 31.7, "HSE06": 31.2, "PBEsol": 28.6}, {"member": "a charge of −1", "note": "It's rough in every method, for a reason that its own record gives.", "r²SCAN": 57.0, "HSE06": 56.1, "PBEsol": 57.8}], "agreement": {"margin": 1.0, "all methods": {"on_each_member's_sign": {"agree": 2, "disagree": 0}, "on_each_pair's_order": {"agree": 1, "disagree": 0}}, "HSE06 against r²SCAN": {"on_each_member's_sign": {"agree": 2, "disagree": 0}, "on_each_pair's_order": {"agree": 1, "disagree": 0}, "mean_difference": -0.7, "mean_absolute_difference_as_percent_of_the_mean_size": 1.6, "mean_absolute_difference_in_changes_between_members_as_percent_of_their_mean_size": 1.6}, "PBEsol against r²SCAN": {"on_each_member's_sign": {"agree": 2, "disagree": 0}, "on_each_pair's_order": {"agree": 1, "disagree": 0}, "mean_difference": -1.15, "mean_absolute_difference_as_percent_of_the_mean_size": 4.4, "mean_absolute_difference_in_changes_between_members_as_percent_of_their_mean_size": 15.4}}}]}